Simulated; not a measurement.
{"formula": "YIrAl", "space_group": "Pnma", "property": "Raman spectrum", "method": {"name": "harmonic modes at Γ, from force constants by perturbation theory in r²SCAN", "program": "The DFT code, with our own scripts for the modes and their symmetries", "known_error": "In our tests on 8 metals, half of 23 measured Raman lines were met within 2.1%, but three were 13 to 15% off."}, "notes": ["The lines' areas aren't calculated.", "The k-points can move a metal's low modes far: in our tests a denser mesh raised one by half in one metal, and made a large imaginary one real in another.", "The values leave out spin–orbit coupling."], "caution": "Some of these results are doubtful; see the notes after them.", "structure": {"cell": {"a": 6.872, "b": 4.218, "c": 7.904}, "sites": [["Y", "4c", 0.0313, 0.25, 0.1794], ["Ir", "4c", 0.27, 0.25, 0.8794], ["Al", "4c", 0.1386, 0.25, 0.5603]], "relaxed_in": "r²SCAN", "starting_structure": "a calculated one from the Materials Cloud three-dimensional crystals database, as copied in the data set Massive Atomic Diversity"}, "values": {"lines_allowed_by_symmetry": 18, "strongest_line_cm-1": null, "strongest_line_percent_of_area": null, "strongest_line_efficiency_1e-9_per_cm_per_sr": null, "total_efficiency_1e-9_per_cm_per_sr": null, "lines": [{"frequency_cm-1": 64, "symmetry": "Ag", "kinetic_energy_and_motion": "Ir 88%"}, {"frequency_cm-1": 94, "symmetry": "B3g", "kinetic_energy_and_motion": "Ir 97%"}, {"frequency_cm-1": 94, "symmetry": "Ag", "kinetic_energy_and_motion": "Ir 67%, Y 31%"}, {"frequency_cm-1": 103, "symmetry": "B1g", "kinetic_energy_and_motion": "Ir 95%"}, {"frequency_cm-1": 113, "symmetry": "B2g", "kinetic_energy_and_motion": "Ir 98%"}, {"frequency_cm-1": 127, "symmetry": "B2g", "kinetic_energy_and_motion": "Ir 96%"}, {"frequency_cm-1": 130, "symmetry": "Ag", "kinetic_energy_and_motion": "Y 65%, Ir 34%"}, {"frequency_cm-1": 136, "symmetry": "B1g", "kinetic_energy_and_motion": "Y 91%"}, {"frequency_cm-1": 153, "symmetry": "B2g", "kinetic_energy_and_motion": "Y 89%"}, {"frequency_cm-1": 158, "symmetry": "B3g", "kinetic_energy_and_motion": "Y 99%"}, {"frequency_cm-1": 163, "symmetry": "Ag", "kinetic_energy_and_motion": "Y 87%"}, {"frequency_cm-1": 179, "symmetry": "B2g", "kinetic_energy_and_motion": "Y 96%"}, {"frequency_cm-1": 273, "symmetry": "B1g", "kinetic_energy_and_motion": "Al 95%"}, {"frequency_cm-1": 277, "symmetry": "B3g", "kinetic_energy_and_motion": "Al 97%"}, {"frequency_cm-1": 280, "symmetry": "Ag", "kinetic_energy_and_motion": "Al 96%"}, {"frequency_cm-1": 286, "symmetry": "B2g", "kinetic_energy_and_motion": "Al 96%"}, {"frequency_cm-1": 291, "symmetry": "Ag", "kinetic_energy_and_motion": "Al 93%"}, {"frequency_cm-1": 295, "symmetry": "B2g", "kinetic_energy_and_motion": "Al 94%"}], "optical_modes_by_where_symmetry_allows_them": {"Raman": "6Ag + 3B1g + 6B2g + 3B3g", "infrared": "5B1u + 2B2u + 5B3u", "neither Raman nor infrared": "3Au"}}, "ground_state": {"method": "r²SCAN", "program": "dft", "energy_above_hull_meV_per_atom": 0, "magnetic_order": "none"}, "notes_on_the_results": {"notes": ["In r²SCAN the crystal has no gap, so any laser would be in resonance.", "A separate calculation of its harmonic spectrum, by frozen waves, found no imaginary mode at its own wavevectors."]}, "run_times": {"this_property": ["r²SCAN DFPT Γ-point phonons with their ground state (12 atoms, 400 k-points): 13 min on 16 vCPUs (AMD EPYC)."]}}